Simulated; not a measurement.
{"formula": "PdSe2", "space_group": "Pbca", "property": "the gap and the moments in a hybrid functional", "method": {"name": "a hybrid functional, starting from the crystal as relaxed in r²SCAN", "program": "dft", "settings": {"hybrid": "PBE0"}, "run_in": "PBE0", "as_run": ["The DFT code calculated the crystal as relaxed in r²SCAN, with no atom moved, in PBE0, which has 25% exact exchange at every range, with the rest of exchange and correlation from PBE."], "in_general": "Bands and any moments are made self-consistent in the hybrid from the ground state's magnetic order, with atoms held and without spin–orbit coupling. The less a crystal screens, the more exact exchange it needs. In our tests against 125 nonmagnetic solids' measured gaps, HSE06 was mostly nearer where PBE0 gave under 5 eV, which averaged 0.5 too wide. PBE0 was nearer above. Beyond 6.5 eV both fell short. The DFT code gives the levels and the moments, and our own scripts find the band edges among them."}, "notes": ["The DFT code calculated the crystal as relaxed in r²SCAN, with no atom moved, in PBE0, which has 25% exact exchange at every range, with the rest of exchange and correlation from PBE."], "values": {"band_gap_by_PBE0_in_eV": 1.65}, "structure": {"cell": {"a": 5.763, "b": 5.905, "c": 8.142}, "sites": [["Pd", "4a", 0, 0, 0], ["Se", "8c", 0.1113, 0.119, 0.4111]], "relaxed_in": "r²SCAN", "starting_structure": "a measured one from the Crystallography Open Database"}, "notes_on_the_results": {"notes": ["Band gap (PBE0): 1.65 eV, indirect, from Γ to a point near k = (0.35, 0.44, 0.03). The least direct gap is 2.23 eV, at a point near k = (0.29, 0, 0). r²SCAN's own gap is 0.36 eV, and its least direct gap is 0.92 eV. Here k is in the reciprocal axes of the conventional cell."]}, "run_times": {"this_calculation": ["PBE0 single point (12 atoms, 64 k-points): 2.8 min on 16 vCPUs (Intel Xeon).", "PBE0 single point with band energies (12 atoms, 64 k-points, bands at 5 k-points): 2.6 min on 16 vCPUs (AMD EPYC).", "Together these used 86 vCPU-minutes."]}}